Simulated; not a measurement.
{"formula": "Mg3Pt12Cu", "space_group": "P4/mmm", "property": "electric field gradients and quadrupole couplings", "method": {"name": "r²SCAN", "program": "dft", "known_error": "These runs use's own PAW data, which differ from the ground state's."}, "notes": ["The gradients are for atoms at rest. Vzz is the tensor's principal value of largest size. A coupling is the size of eQVzz/h, for the isotope's tabulated quadrupole moment Q (Stone, IAEA, INDC(NDS)-0833, 2021). A site's number counts its element's sites in the structure's order.", "Spin–orbit coupling is left out, which can move the gradients at and beside Pt. In our tests it moved some heavy elements' by next to nothing, and Bi's in Bi₂Se₃ by over half."], "caution": "Some of these results are doubtful; see the notes after them.", "structure": {"cell": {"a": 3.913, "c": 15.662}, "sites": [["Mg", "1a", 0, 0, 0], ["Mg", "2g", 0, 0, 0.2519], ["Pt", "1c", 0.5, 0.5, 0], ["Pt", "1d", 0.5, 0.5, 0.5], ["Pt", "2h", 0.5, 0.5, 0.2521], ["Pt", "4i", 0, 0.5, 0.1258], ["Pt", "4i", 0, 0.5, 0.3783], ["Cu", "1b", 0, 0, 0.5]], "relaxed_in": "r²SCAN", "starting_structure": "a calculated one from the Alexandria database"}, "values": {"sites": {"Mg1": {"Vzz_1e21_V_per_m2": -0.01}, "Mg2": {"Vzz_1e21_V_per_m2": -0.04, "asymmetry": 0.0, "isotope": "25Mg", "quadrupole_coupling_size_MHz": 0.21, "highest_NQR_line_MHz": 0.063}, "Pt1": {"Vzz_1e21_V_per_m2": -7.69, "asymmetry": 0.0, "Vzz_axis": "along c"}, "Pt2": {"Vzz_1e21_V_per_m2": -5.84, "asymmetry": 0.0, "Vzz_axis": "along c"}, "Pt3": {"Vzz_1e21_V_per_m2": -9.91, "asymmetry": 0.0, "Vzz_axis": "along c"}, "Pt4": {"Vzz_1e21_V_per_m2": -7.97, "asymmetry": 0.27, "Vzz_axis": "at right angles to c"}, "Pt5": {"Vzz_1e21_V_per_m2": -8.0, "asymmetry": 0.06, "Vzz_axis": "at right angles to c"}, "Cu": {"Vzz_1e21_V_per_m2": -0.12, "asymmetry": 0.0, "isotope": "63Cu", "quadrupole_coupling_size_MHz": 0.628, "highest_NQR_line_MHz": 0.314}}}, "ground_state": {"method": "r²SCAN", "program": "dft", "energy_above_hull_meV_per_atom": 0, "magnetic_order": "none"}, "notes_on_the_results": {"notes": ["By Löwdin's projections in the DFT code, Pt3's d orbitals hold 9.11 electrons, and dxy + dx²−y² − (dxz + dyz)/2 − dz² is +0.14, with z along the axis of Vzz; Pt4's d orbitals hold 9.10 electrons, and dxy + dx²−y² − (dxz + dyz)/2 − dz² is +0.14, with z along the axis of Vzz; Pt5's d orbitals hold 9.05 electrons, and dxy + dx²−y² − (dxz + dyz)/2 − dz² is +0.11, with z along the axis of Vzz. These counts move charge from anions to cations, so they compare only between sites with like neighbours, and to about 0.03 electron. A positive imbalance makes Vzz more positive, but uneven p orbitals, which aren't counted, often outweigh it.", "The gradient at Pt1, Pt2, Pt3, Pt4 and Pt5 is what is left of large parts that cancel.", "At Mg1, Mg2 and Cu, a coarser mesh of k-points may change the gradient by up to a quarter, or by 0.04 × 10²¹ V/m² where it is small.", "We haven't compared a gradient at Pt1, Pt2, Pt3, Pt4 and Pt5 with measurement, so the known error doesn't cover it.", "At Mg1 the asymmetry comes out as 0.00, and 25Mg's coupling and highest NQR line as 0.042 and 0.013 MHz. Only Vzz is given as a value, and it shows only that the gradient is near zero, since in a metal so small a one may be mostly the k-mesh's noise."]}, "run_times": {"this_property": ["r²SCAN single point with electric field gradients (16 atoms, 768 k-points): 54 s on 4 vCPUs (Intel Xeon).", "r²SCAN single point with electric field gradients on a coarser k-mesh as a check (16 atoms, 392 k-points): 2.2 min on 4 vCPUs (Intel Xeon).", "r²SCAN single point (16 atoms, 864 k-points): 23 s on 16 vCPUs (AMD EPYC).", "Together these used 19 vCPU-minutes."]}}